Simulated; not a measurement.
{"property": "core-level binding energies and their shifts (XPS)", "surface": "bare GaAs(110)", "species": "Ti(NMe2)4 (tetrakis(dimethylamido)titanium), adsorbed whole. Its Ti is bonded to 1 As of the surface; 2 of its N are each bonded to 1 Ga of the surface.", "structure_from": "r²SCAN+rVV10 in our DFT code relaxed it, after a search with a learned potential. It's the lowest structure found in which the adsorbate stays whole, and its reactions, which may lead lower, weren't searched for. In that functional it lies at -1.59 eV from the clean slab and the free adsorbate.", "series": ["Core levels after adsorption of compounds of Ti on bare GaAs(110), changing the ligands", "Core levels after adsorption of the compounds M(NMe2)4 on bare GaAs(110), changing the central atom M", "Core levels after adsorption of Ti(NMe2)4 on the bare (110) faces of zinc-blende semiconductors, changing the compound"], "slab": "The slab was cut from the bulk crystal, with 5 atomic layers and a bare, relaxed back. The lowest 2 are held. Here its cell has 30 Ga, 30 As, Ti, 8 C, 4 N and 24 H in all, on 1.35 nm², which makes 0.74 of the added species per nm².", "definition": "A binding energy is the energy that takes one electron out of that atom's core shell, with the other electrons relaxed and the nuclei held, as in the main line of an X-ray photoelectron spectrum (XPS). It counts from the clean face's vacuum level, with the substrate's own lines held where they are on the clean face, as spectra are aligned in practice. A measured spectrum counts from the sample's Fermi level, and so lies several eV lower, so it's the distances between the lines here, the substrate's included, that compare with one. A shift is this line less the other, so that a positive one is a higher binding energy. Its initial-state part is the change in the depth of the shell's Kohn–Sham level without a hole, and its final-state part is the rest, which is negative where the hole is better screened. Satellites, multiplets and vibrations are left out.", "method": "Plane-wave PAW DFT in VASP 6.6.1, in r²SCAN, HSE06 and PBEsol, all on that one structure, with a cutoff of 450 eV, real-space projectors, Gaussian smearing of 0.05 eV, a shifted 2×2 mesh, and the Coulomb kernel cut off across the vacuum. The PAW files are Ga_d, As_GW, Ti_sv, C, N_GW and H. Each energy is the difference of two self-consistent total energies, with and without the hole (ΔSCF). The hole is spherical and has no spin, and the rest of the core is frozen. The runs have no spin. The electron leaves the slab. Our own classical correction turns the thin slab, with a hole in every cell, into a thick solid with one hole. It treats the hole as a charge in a layered dielectric (after Komsa and Pasquarello, Phys. Rev. Lett. 110, 095505, 2013), whose permittivity is the slab's own answer to a field in r²SCAN. With a hole the bands' fillings are held, with few or no empty bands, so VASP's warnings of too few bands and of their order are expected. The energy is minimised until a step gains under 3 meV, or for at most 16 steps (twice, if those still gain over 30), in PBEsol from the ground state's orbitals, and then in each other functional from the last one's. That aims at the state which grows out of the ground state, though where the hole pulls an empty level down, electrons can drift into it. HSE06 took one point of that mesh, plus r²SCAN's change from there to the whole mesh. Charges are Bader's, from critic2, and count the hole's own. They're only a rough guide to a shift, since a hole makes its atom's basin swell, and the border between two atoms of one element moves easily. So a species' gain of Bader electrons overstates what the hole draws from the slab, most of all where its atom is bonded to the surface. A bond here is a distance within about 0.4 Å of the sum of two covalent radii.", "scale": "The calculation gives only differences, so each functional is made to match one measured line of each element, which no shift depends on: Ti 2p3/2 at 453.8 eV from the Fermi level in titanium (as given by the X-Ray Data Booklet), with HSE06 made to match r²SCAN on TiCl4 gas instead; N 1s at 405.52 eV in NH3 gas (as given by Jana and Herbert, 2023); C 1s at 290.84 eV in CH4 gas (as given by Wang and Chong, 2025); Ga 2p3/2 at 1116.4 eV from the Fermi level in gallium (as given by the X-Ray Data Booklet), with HSE06 made to match r²SCAN on GaMe3 gas instead; As 3d5/2 at 41.7 eV from the Fermi level in arsenic (as given by the X-Ray Data Booklet), with HSE06 made to match r²SCAN on AsH3 gas instead. ", "known_errors": "Our lab check was on bare and ended faces of Si, Ge, diamond and SiC, small organic molecules on Si and Ge, and bare III–V faces. r²SCAN missed 31 measured shifts between two lines of one element in one sample by 0.12 eV on average, or 25% of their mean size (HSE06 by 0.12 eV and PBEsol by 0.14 eV), and by 0.6 at most, and had the right sign in 24 of the 25 of 0.2 eV or more. It missed 6 distances between lines of unlike elements by 0.17 eV on average, or 0.06% (HSE06 by 0.16 eV and PBEsol by 0.24 eV), and by 0.3 at most. In a change of those from one species or surface to another it missed by 0.23 eV, or 25% of the changes' mean size. That met our own marks. It had no case like this one, with such a species on this sort of substrate, so these values' errors may be larger. A transition metal's own line in a compound is less sure: r²SCAN missed 6 measured shifts of Ti, Cr, Fe and Co between gases by 0.45 eV on average, or 18% (HSE06 by 0.30 eV). The scale of Ti, Ga and As is set in a metallic crystal, and carries over to other materials less well. On such scales r²SCAN's binding energies of gases were off from measurements by -0.1 to +0.1 eV for Sn, -1.2 to -0.3 eV for Ti, -1.1 to -0.3 eV for Cr, +0.3 to +0.4 eV for Fe and +0.2 to +0.9 eV for Co (at most 0.3%), and no other element was tested. A distance between such a line and another element's has that error too, and shifts between like compounds should be surer. On the molecules by which we chose the PAW files, r²SCAN's shifts differed on average from those of all-electron PySCF, whose whole core relaxes, by 0.09 eV for Ti (3%; 3 molecules; 0.10 eV in the final-state part alone), 0.04 eV for N (1%; 8 molecules; 0.02 eV in the final-state part alone), 0.05 eV for C (1%; 10 molecules; 0.03 eV in the final-state part alone), 0.04 eV for Ga (2%; 4 molecules; 0.29 eV in the final-state part alone) and 0.07 eV for As (3%; 3 molecules; 0.03 eV in the final-state part alone). In tests on a few insulators and semiconductors, a line moved by 0.03 eV on average and 0.16 at most with the holes twice as far apart, at the same coverage (21 holes, in PBEsol); by 0.03 eV on average and 0.10 at most with a thicker slab (9 holes, in PBEsol); by 0.01 eV on average and 0.08 at most with a finer k-mesh (15 holes, in PBEsol); by 0.03 eV on average and 0.13 at most with a cutoff of 600 eV and exact projectors (9 holes, in r²SCAN). Between our thin slabs of one compound, the distance of the substrate's own lines from each other varies by up to about 0.4 eV (0.7 in SrTiO₃). No shift of a surface species from a free molecule was checked against measurements, and such a one also has the error of the face's vacuum level. The lines are for this coverage, and include the field of the species in the other cells. In three PBEsol tests outside metals, a quarter of the coverage moved a line by 0.14 to 0.37 eV, or 14 to 27% of the species' change to the vacuum level. A line also depends on its structure: bonds 0.02 Å shorter moved one molecule's Hf 4f by 0.22 eV.", "substrate": {"about": "Its own lines are of a hole on one atom near the clean slab's middle, which is only 4 Å under its outermost atoms, moved by their initial-state shifts to the mean of that element's atoms there.", "binding_energy_eV": {"Ga 2p3/2": {"r²SCAN": 1121.82, "HSE06": 1121.84, "PBEsol": 1121.66}, "As 3d5/2": {"r²SCAN": 45.7, "HSE06": 45.74, "PBEsol": 45.76}}, "electronic_permittivity_in_the_slab's_middle_in_r²SCAN": 11.5, "change_of_the_vacuum_level_from_the_clean_face's_in_r²SCAN_eV": -1.48}, "lines": [{"line": "Ti 2p3/2", "atom": "Ti1", "which_is": "Ti in Ti(NMe2)4, bonded to 4 N, and to As of the surface", "atoms_like_it_with_itself": 1, "bond_lengths_ang": {"N": [1.88, 1.94, 2.06, 2.14], "surface As": [2.87]}, "height_over_the_clean_face's_outermost_heavy_atom_ang": 2.3, "doubt": "Its energy was slow to settle, probably as electrons drifted into a level that the hole pulls down. So every functional's value may include some or all of that transfer, and a measured line may be split, or lie higher. ", "binding_energy_eV": {"r²SCAN": 461.12, "HSE06": 461.15, "PBEsol": 460.79}, "shifts": [{"from": "free Ti(NMe2)4's Ti bonded to 4 N", "eV": {"r²SCAN": 0.55, "HSE06": 0.59, "PBEsol": 0.48}, "initial-state_part_in_r²SCAN_eV": 2.59, "final-state_part_in_r²SCAN_eV": -2.04}], "in_r²SCAN": {"bader_charge_without_and_with_the_hole_e": [1.99, 1.66], "species'_gain_of_bader_electrons_with_the_hole": 0.55, "correction_for_the_hole's_images_already_included_eV": 2.56}}, {"line": "N 1s", "atom": "N2", "which_is": "N in Ti(NMe2)4, bonded to 2 C and Ti, and to Ga of the surface", "atoms_like_it_with_itself": 2, "bond_lengths_ang": {"C": [1.47, 1.47], "Ti": [2.14], "surface Ga": [2.08]}, "height_over_the_clean_face's_outermost_heavy_atom_ang": 1.7, "binding_energy_eV": {"r²SCAN": 403.64, "HSE06": 403.68, "PBEsol": 403.74}, "shifts": [{"from": "free Ti(NMe2)4's N bonded to 2 C and Ti", "eV": {"r²SCAN": 0.8, "HSE06": 0.78, "PBEsol": 0.74}, "initial-state_part_in_r²SCAN_eV": 2.44, "final-state_part_in_r²SCAN_eV": -1.64}], "in_r²SCAN": {"bader_charge_without_and_with_the_hole_e": [-1.26, -1.22], "species'_gain_of_bader_electrons_with_the_hole": 0.29, "range_of_the_like_atoms'_initial-state_shifts_from_this_one_eV": [0.0, 0.16], "correction_for_the_hole's_images_already_included_eV": 2.54}}, {"line": "C 1s", "atom": "C3", "which_is": "C in Ti(NMe2)4, bonded to 3 H and N", "atoms_like_it_with_itself": 8, "bond_lengths_ang": {"H": [1.09, 1.1, 1.1], "N": [1.45]}, "height_over_the_clean_face's_outermost_heavy_atom_ang": 5.3, "binding_energy_eV": {"r²SCAN": 291.2, "HSE06": 291.2, "PBEsol": 291.12}, "shifts": [{"from": "free Ti(NMe2)4's C bonded to 3 H and N (the mean of 8 such atoms, at 290.83 eV in r²SCAN, which lie from 290.77 to 290.88)", "eV": {"r²SCAN": 0.37, "HSE06": 0.35, "PBEsol": 0.31}, "initial-state_part_in_r²SCAN_eV": 1.58, "final-state_part_in_r²SCAN_eV": -1.21}], "in_r²SCAN": {"bader_charge_without_and_with_the_hole_e": [0.31, -0.76], "species'_gain_of_bader_electrons_with_the_hole": 0.28, "range_of_the_like_atoms'_initial-state_shifts_from_this_one_eV": [-0.26, 0.11], "correction_for_the_hole's_images_already_included_eV": 3.05}}, {"line": "N 1s", "atom": "N4", "which_is": "N in Ti(NMe2)4, bonded to 2 C and Ti", "atoms_like_it_with_itself": 2, "bond_lengths_ang": {"C": [1.45, 1.46], "Ti": [1.94]}, "height_over_the_clean_face's_outermost_heavy_atom_ang": 4.0, "binding_energy_eV": {"r²SCAN": 403.3, "HSE06": 403.35, "PBEsol": 403.42}, "shifts": [{"from": "free Ti(NMe2)4's N bonded to 2 C and Ti", "eV": {"r²SCAN": 0.46, "HSE06": 0.46, "PBEsol": 0.42}, "initial-state_part_in_r²SCAN_eV": 2.0, "final-state_part_in_r²SCAN_eV": -1.54}], "in_r²SCAN": {"bader_charge_without_and_with_the_hole_e": [-1.19, -1.17], "species'_gain_of_bader_electrons_with_the_hole": 0.33, "range_of_the_like_atoms'_initial-state_shifts_from_this_one_eV": [0.0, 0.11], "correction_for_the_hole's_images_already_included_eV": 2.81}}, {"line": "Ga 2p3/2", "atom": "Ga5", "which_is": "surface Ga bonded to 3 As, and to N of the species", "atoms_like_it_with_itself": 2, "bond_lengths_ang": {"As": [2.43, 2.46, 2.5], "species N": [2.08]}, "height_over_the_clean_face's_outermost_heavy_atom_ang": -0.3, "binding_energy_eV": {"r²SCAN": 1121.75, "HSE06": 1121.78, "PBEsol": 1121.57}, "shifts": [{"from": "the substrate's own line", "eV": {"r²SCAN": -0.07, "HSE06": -0.06, "PBEsol": -0.09}, "initial-state_part_in_r²SCAN_eV": -0.3, "final-state_part_in_r²SCAN_eV": 0.23}], "in_r²SCAN": {"bader_charge_without_and_with_the_hole_e": [0.86, 0.82], "range_of_the_like_atoms'_initial-state_shifts_from_this_one_eV": [0.0, 0.08], "correction_for_the_hole's_images_already_included_eV": 2.32}}, {"line": "As 3d5/2", "atom": "As6", "which_is": "surface As bonded to 3 Ga, and to Ti of the species", "atoms_like_it_with_itself": 1, "bond_lengths_ang": {"Ga": [2.4, 2.43, 2.45], "species Ti": [2.87]}, "height_over_the_clean_face's_outermost_heavy_atom_ang": -0.2, "binding_energy_eV": {"r²SCAN": 45.22, "HSE06": 45.26, "PBEsol": 45.32}, "shifts": [{"from": "the substrate's own line", "eV": {"r²SCAN": -0.48, "HSE06": -0.47, "PBEsol": -0.44}, "initial-state_part_in_r²SCAN_eV": -0.6, "final-state_part_in_r²SCAN_eV": 0.12}], "in_r²SCAN": {"bader_charge_without_and_with_the_hole_e": [-0.86, -0.85], "correction_for_the_hole's_images_already_included_eV": 2.34}}], "agreement_of_the_functionals": {"shifts_whose_sign_they_agree_on": 5, "shifts_whose_sign_they_disagree_on": 0, "other_shifts_within_0.1_eV_of_zero_in_one_or_more": 1, "their_mean_span": "0.06 eV, or 12% of the shifts' mean size"}, "clean_face's_top_atoms'_binding_energies_in_r²SCAN_eV": ["As bonded to 3 Ga, 0.0 Å deep: 45.49", "Ga bonded to 3 As, 0.7 Å deep: 1122.11"], "structure": {"about": "In Å, with z along the outward normal. The atoms with lines are numbered, and the rest of the species and the slab's nearest atoms follow.", "cell_ang": [[11.98, 0.0, 0.0], [0.0, 11.295, 0.0], [0.0, 0.0, 25.0]], "atoms": ["Ti1 0.00 0.00 0.00", "N2 -1.98 -0.54 -0.62", "C3 -0.10 -0.33 2.99", "N4 -0.09 -0.96 1.68", "Ga5 -2.25 0.09 -2.58", "As6 -0.23 1.43 -2.48", "C -0.19 3.00 0.55", "N 0.42 1.70 0.71", "C 1.71 1.79 1.36", "H -0.34 3.47 1.53", "H 0.46 3.65 -0.05", "H -1.14 2.94 0.04", "H 2.44 2.31 0.72", "H 2.11 0.81 1.61", "H 1.63 2.36 2.30", "C -2.52 -1.90 -0.46", "C -2.73 0.34 0.30", "H -1.95 -2.62 -1.04", "H -2.52 -2.21 0.59", "H -3.55 -1.93 -0.82", "H -2.45 1.38 0.16", "H -2.54 0.05 1.34", "H -3.81 0.27 0.12", "C 1.17 -2.17 -1.01", "N 1.71 -0.83 -0.79", "C 2.99 -0.94 -0.10", "H 0.10 -2.13 -1.27", "H 1.30 -2.81 -0.14", "H 1.65 -2.66 -1.86", "H 3.46 0.04 0.01", "H 2.84 -1.39 0.89", "H 3.67 -1.59 -0.67", "C -0.25 -2.40 1.86", "H -0.05 0.75 2.91", "H -1.02 -0.59 3.53", "H 0.74 -0.69 3.60", "H -0.40 -2.93 0.93", "H 0.63 -2.83 2.36", "H -1.11 -2.61 2.51", "Ga 1.81 0.09 -2.66", "Ga -0.26 2.54 -4.61", "As -4.29 1.43 -2.38", "As -2.27 -1.65 -4.38", "As -0.35 -4.58 -2.39", "As 1.71 -1.65 -4.44", "As 3.71 -4.44 -2.35", "As -8.20 1.48 -2.38", "As -4.31 -4.46 -2.34", "Ga 1.72 -5.63 -3.05", "Ga -0.29 -3.12 -4.43", "Ga 3.69 -3.11 -4.46", "Ga -6.25 0.20 -2.98"]}, "run_times": ["the ground state of a slab in VASP, in PBEsol and then r²SCAN, with its answer to a field (97 atoms): 815 s on 16 vCPUs (Intel Xeon).", "the ground state of a slab in VASP, in PBEsol and then r²SCAN and then HSE06 (97 atoms): 2,055 s on 16 vCPUs (AMD EPYC).", "a core hole of a slab in VASP, in PBEsol and then r²SCAN, 6 runs (97 atoms): 507 to 688 s each on 16 vCPUs (AMD EPYC, Intel Xeon).", "a core hole of a slab in VASP, in PBEsol and then r²SCAN and then HSE06, 6 runs (97 atoms): 1,021 to 1,280 s each on 16 vCPUs (AMD EPYC, Intel Xeon)."]}